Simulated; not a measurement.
{"formula": "CsCaF3", "space_group": "Pm-3m", "property": "spin–orbit splittings at the band edges", "method": {"name": "r²SCAN with spin–orbit coupling", "program": "dft", "known_error": "In our tests on 11 semiconductors with no atom heavier than tellurium, r²SCAN's split-off energies were typically 5% under the measured ones (in Carrier and Wei, arXiv:cond-mat/0403409), while its gaps are usually too narrow, and its spin splittings have had only one test against measurement (Sakano et al., arXiv:1205.3005)."}, "notes": ["The bands, and so the gap, were made self-consistent with spin–orbit coupling, with no atom moved.", "The crystal has an inversion, which with time reversal keeps every level twofold, so no band's spins are split.", "The remaining notes are on the crystal's structure and ground state.", "The gap of a halide in r²SCAN is typically 25 to 35% too narrow, by our tests."], "structure": {"cell": {"a": 4.517}, "sites": [["Cs", "1a", 0, 0, 0], ["Ca", "1b", 0.5, 0.5, 0.5], ["F", "3c", 0, 0.5, 0.5]], "relaxed_in": "r²SCAN", "starting_structure": "a calculated one from the Materials Project"}, "values": {"r²SCAN_gap_without_the_coupling_eV": 8.05, "r²SCAN_gap_with_the_coupling_eV": 8.01, "valence_top_at": "Γ", "conduction_bottom_at": "Γ", "valence_split_off_energy_eV": 0.031, "valence_spin_splitting_meV": 0, "valence_spin_splitting_coefficient_α_eV_Å": 0, "conduction_spin_splitting_meV": 0, "conduction_spin_splitting_coefficient_α_eV_Å": 0}, "ground_state": {"method": "r²SCAN", "program": "dft", "energy_above_hull_meV_per_atom": 0, "magnetic_order": "none"}, "notes_on_the_results": {"notes": ["Without the coupling, the valence edge at R is a threefold level. With it, the edge there is fourfold, counting spins, and a twofold level lies 31 meV lower, which is the split-off energy.", "Without the coupling, the conduction edge isn't a threefold level that lies clear of the other bands, so it gets no split-off energy."]}, "run_times": {"this_property": ["r²SCAN+SOC single point with band energies (5 atoms, 5×5×5 k-mesh, with a search for the band edges over many further k-points): 9 s on 16 vCPUs (Intel Xeon)."]}}